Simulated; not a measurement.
{"formula": "Ag2GaBS4", "space_group": "I-4", "property": "Seebeck coefficient against doping and temperature", "of": {"carriers": "electrons"}, "method": {"name": "Boltzmann equation at a constant relaxation time, on HSE06's bands with spin–orbit coupling, as our own script fitted them to its levels and r²SCAN's", "program": "The DFT code and BoltzTraP2 26.3.1"}, "notes": ["BoltzTraP2 interpolated the bands from 224 k-points that symmetry leaves distinct, and misses further points near the edges by about 1 meV.", "Each mass is that of one parabolic band with as many electrons and the same conductivity or Seebeck coefficient.", "The values without an axis are for grains of all orientations side by side.", "While one sign of carrier conducts, the coefficient depends on how the relaxation time changes with energy, and not on its length. The second set of values has scattering in proportion to the density of states, which in doped crystals missed measurements by more, nearly always falling short, and sometimes had the wrong sign.", "Doping only moves the Fermi level in the static crystal's bands, which is crude at 10²¹ per cm³. Phonon drag and polarons are left out, and whether the crystal can be so doped or so heated isn't calculated.", "The remaining notes are on the crystal's structure and ground state.", "r²SCAN puts Cu's and Ag's filled d levels too high, so such a compound's gap is typically 0.6 to 1.1 eV too narrow, and can close."], "caution": "Some of these results are doubtful; see the notes after them.", "values": {"net_doping_per_cm3": [1e+18, 1e+19, 1e+20, 1e+21], "seebeck_coefficient_microvolt_per_K": {"300 K": [-303, -128, -34, null], "600 K": [-394, -205, -68, null], "900 K": [-451, -258, -104, null]}, "seebeck_coefficient_with_scattering_by_density_of_states_microvolt_per_K": {"300 K": [-252, -89, -13, null], "600 K": [-340, -155, -28, null], "900 K": [-391, -200, -45, null]}, "seebeck_coefficient_by_axis_microvolt_per_K": {"a": {"300 K": [-303, -128, -34, null], "600 K": [-394, -205, -68, null], "900 K": [-451, -258, -104, null]}, "c": {"300 K": [-302, -127, -34, null], "600 K": [-393, -204, -67, null], "900 K": [-450, -257, -105, null]}}, "conductivity_over_relaxation_time_1e18_per_ohm_m_s": {"300 K": [0.12, 1.2, 9.5, null], "600 K": [0.11, 1.1, 9.2, null], "900 K": [0.11, 1.0, 8.8, null]}, "conductivity_over_relaxation_time_by_axis_1e18_per_ohm_m_s": {"a": {"300 K": [0.12, 1.1, 9.4, null], "600 K": [0.11, 1.1, 9.2, null], "900 K": [0.1, 1.0, 8.7, null]}, "c": {"300 K": [0.12, 1.2, 9.5, null], "600 K": [0.12, 1.1, 9.3, null], "900 K": [0.11, 1.0, 8.8, null]}}, "fermi_level_above_the_conduction_band_bottom_eV": {"300 K": [-0.02, 0.06, 0.3, null], "600 K": [-0.11, 0.03, 0.29, null], "900 K": [-0.21, -0.02, 0.27, null]}, "conductivity_mass_in_electron_masses": {"300 K": [0.23, 0.24, 0.3, null], "600 K": [0.25, 0.26, 0.31, null], "900 K": [0.27, 0.27, 0.32, null]}, "seebeck_mass_in_electron_masses": {"300 K": [0.22, 0.23, 0.24, null], "600 K": [0.23, 0.23, 0.25, null], "900 K": [0.24, 0.24, 0.27, null]}, "highest_power_factor_over_relaxation_time_1e10_W_per_m_K2_s": {"300 K": 1.9, "600 K": 5.2, "900 K": 13}, "doping_at_that_power_factor_per_cm3": {"300 K": 9e+18, "600 K": 3e+19, "900 K": 3e+20}, "seebeck_coefficient_at_that_power_factor_microvolt_per_K": {"300 K": -133, "600 K": -137, "900 K": -81}, "with_a_coefficient_of_at_least_100_microvolt_per_K": {"highest_power_factor_over_relaxation_time_1e10_W_per_m_K2_s": {"900 K": 9.6}, "doping_at_that_power_factor_per_cm3": {"900 K": 7e+19}, "seebeck_coefficient_at_that_power_factor_microvolt_per_K": {"900 K": -121}}, "gap_of_these_bands_eV": 2.8}, "structure": {"cell": {"a": 5.611, "c": 9.543}, "sites": [["Ag", "2a", 0, 0, 0], ["Ag", "2c", 0, 0.5, 0.25], ["Ga", "2b", 0, 0, 0.5], ["B", "2d", 0, 0.5, 0.75], ["S", "8g", 0.1853, 0.2802, 0.637]], "relaxed_in": "r²SCAN", "starting_structure": "a calculated one from the Alexandria database"}, "ground_state": {"method": "r²SCAN", "program": "dft", "energy_above_hull_meV_per_atom": 20, "magnetic_order": "none"}, "notes_on_the_results": {"notes": ["The bands are r²SCAN's, corrected by a fit to HSE06's own levels at 53 k-points. Near the edges the fit misses a point that is left out of it by about 1 meV, on average.", "The bands have a gap of 2.80 eV, against a gap of 2.10 eV in r²SCAN with spin–orbit coupling.", "Within 0.3 eV of their bottom, the conduction bands have minima at Γ (one valley).", "A null Seebeck coefficient at one doping is where the Fermi level would lie over 0.5 eV beyond the gap, which wasn't calculated.", "The highest power factor is sought among the dopings of 10¹⁷ to 10²¹ per cm³ that give the coefficient the carriers' own sign, and leave the Fermi level within 0.5 eV of the gap. At 900 K it is still rising at one of those limits. At 900 K its coefficient is under 100 μV/K in size, so the carriers' own conduction of heat would leave a poor thermoelectric."], "on_the_method": {"known_error": "In our only tests with gaps over 1 eV in r²SCAN, on three oxides and TiCoSb, whose gaps reach 2.2 eV, it fell short of all 14 measured coefficients, typically by a third."}}, "run_times": {"this_property": ["r²SCAN+SOC single point with band energies, 3 runs (8 atoms, 4×4×4 k-mesh): from 13 s (bands at 39 k-points) to 31 s (bands at 171 k-points) on 16 vCPUs (AMD EPYC), summing to 59 s.", "r²SCAN+SOC single point with band energies, 2 runs (8 atoms, 4×4×4 k-mesh): 18 s (bands at 8 k-points) and 24 s (bands at 4 k-points) on 4 vCPUs (AMD EPYC).", "Gaussian-process model of a hybrid's correction to the bands, 3 runs: 1 to 2 s each on 4 vCPUs (AMD EPYC), summing to 4 s.", "HSE06+SOC single point with band energies, 2 runs (8 atoms, 32 k-points, light settings): 98 s (bands at 20 k-points) and 2.6 min (bands at 25 k-points) on 16 vCPUs (AMD EPYC).", "BoltzTraP2, band interpolation and Boltzmann transport (8 atoms, 12 bands, 224 irreducible k-points): 8 s on 4 vCPUs (AMD EPYC).", "BoltzTraP2, band interpolation and search for valleys (8 atoms, 12 bands, 224 irreducible k-points): 4 s on 4 vCPUs (AMD EPYC).", "Together these used 87 vCPU-minutes."]}}